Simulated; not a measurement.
{"material": "amorphous SiO₂/largely crystalline HfO₂ with an oxide layer of 50% Lu and 50% Y", "family": "dipole layers between amorphous silica and largely crystalline hafnia", "design": {"dopant": "Lu", "codopant": "Y", "share": 50}, "added_cations_1e14_per_cm2": {"Lu": 3.63, "Y": 3.63}, "method": "Learned potentials made this structure. NEP89 quenched the two films, and PET-MAD relaxed them, and then, with every mass set to 25 u, melted the middle of the stack at 5000 K, held it at 3200 K for 4.5 ps, cooled it to 1400 K in 9 ps and then to 100 K, and relaxed it. r²SCAN at 500 eV (PAW, Γ point, dipole correction) then relaxed it for up to 12 steps, towards 0.12 eV/Å. Atoms tagged 0 stayed where the potentials put them, and those tagged 2 moved as one body. The undoped stacks' and crystalline oxides' values were calculated beforehand in the DFT code, with the same PAW files. A threshold shift is the vacuum step of a blank, which is the same stack with a layer of HfO₂, less this stack's.", "check_against_measurements": "This method missed its check: for six elements, differences between mean shifts were 0.32 V off, where 0.25 was allowed and predicting no change gives 0.44. That supports a large change's direction, and not its size. The other quantities are unchecked. No measured shift was compared for Lu. Measured with Y alone, in other stacks: −0.14 V for 0.1 nm of its oxide, and −0.22 V for 0.7 nm (Zheng et al., IEEE Transactions on Electron Devices, 2022).", "limits": "There is no silicon channel, gate metal or fixed charge, and the layer was put at the interface by hand. The potentials have no explicit long-range electrostatics. PET-MAD's energies favour large dipoles more than r²SCAN's do, so it probably exaggerates differences between layers. The slab's free faces can set its gap. The melt's height is fixed by an assumed volume for each oxide, which the added thickness mostly repeats.", "note": "This is one small glass. Its step scatters from glass to glass by 0.6 to 1.2 V, depending on the layer, so only the mean of many is a prediction. A state's shares are as the DFT code divides it among the atoms, and another division would give other shares.", "zero_of_the_shifts": "The blank only adds HfO₂ to HfO₂, which should shift nothing, yet its vacuum step lies 0.26 ± 0.05 V from that of the stack with no layer, for an unknown cause. So the zero of these shifts is unsure by about that much, and those from the blank were mostly more negative than the measured ones.", "threshold_shift_of_all_cells_V": {"mean": -0.373, "standard_error": 0.077, "cells": 128, "mean_from_the_stack_with_no_layer": -0.108}, "r2SCAN": {"vacuum_step_hafnia_less_silica_eV": -2.493, "slab_gap_eV": 3.779, "highest_filled_state_shares": {"O": 0.91, "Si": 0.04, "Hf": 0.0, "Y": 0.0, "Lu": 0.05}, "lowest_empty_state_shares": {"O": 0.41, "Si": 0.0, "Hf": 0.59, "Y": 0.0, "Lu": 0.0}, "threshold_shift_V": 1.745, "largest_force_left_eV_per_angstrom": 0.07, "dopants": {"Lu": {"effective_coordination_number": 4.88, "oxygen_bond_angstrom": 2.168, "share_of_its_oxygens_on_Si": 0.44, "share_of_its_oxygens_on_Hf": 0.61}, "Y": {"effective_coordination_number": 5.5, "oxygen_bond_angstrom": 2.288, "share_of_its_oxygens_on_Si": 0.24, "share_of_its_oxygens_on_Hf": 0.71}}, "Si_O_Si_bridges": 43, "oxygens_on_one_Si": 11, "O_O_bonds": 0}, "structure_from_the_learned_potentials": {"cell_angstrom": [10.5, 10.5, 29.0], "elements": "O Si Si O Si Si O O O O O O O O Si Si O Si O O Si O Si O O O O O O O O O Si Si Si Si O Si O O O O O O O O O Si Si Si O O Si O Si Si Si O O Si O Si O O O O O O O O Si O O O O Hf O Hf Hf O O Hf O O Hf O O O O O O O O O Hf O O O O Hf Hf O Hf Hf Hf O O Hf O Hf O O Hf Hf Hf O Hf O Hf Hf O Hf O O O O O O O O O O O O Hf O O Hf O O Hf Hf O O Y O Lu O Y O O O O O Lu Lu O O Y Y O O O Lu", "tags": "00111101010010011110101010000111100000111001111110000100010111100000100121211221211121122222111212121221122221222221121211111112212111122221121211111111111111111111", "positions_angstrom": [[3.792, 8.636, 7.639], [7.759, 6.128, 5.906], [8.633, 1.148, 8.968], [8.114, 10.438, 15.201], [10.306, 8.835, 8.804], [2.902, 0.055, 11.797], [2.529, 9.743, 5.71], [4.188, 4.95, 9.827], [0.84, 8.974, 7.513], [9.536, 7.421, 8.838], [9.82, 1.981, 8.042], [0.315, 0.647, 6.022], [0.691, 8.751, 10.152], [5.934, 2.507, 5.616], [5.158, 8.145, 8.38], [0.573, 0.524, 13.361], [7.976, 3.812, 11.974], [3.129, 1.336, 8.992], [5.07, 2.41, 10.614], [5.305, 6.587, 7.998], [0.204, 6.475, 13.846], [7.894, 6.068, 7.517], [5.765, 5.809, 13.88], [7.062, 10.428, 5.57], [6.977, 3.274, 9.378], [6.581, 5.103, 5.458], [7.075, 1.338, 7.768], [5.059, 8.904, 5.333], [7.426, 7.683, 5.497], [5.149, 8.397, 9.953], [4.363, 0.11, 12.46], [7.112, 0.786, 9.993], [8.225, 3.598, 10.362], [0.003, 4.905, 6.045], [1.467, 10.311, 6.795], [2.9, 5.617, 5.839], [6.392, 8.9, 7.638], [5.436, 4.038, 5.923], [5.43, 4.203, 13.918], [2.368, 9.031, 12.059], [9.053, 2.141, 10.34], [0.161, 3.307, 5.892], [8.515, 2.015, 5.719], [4.985, 6.858, 13.003], [1.875, 1.088, 12.536], [3.541, 4.39, 16.4], [2.743, 2.821, 9.513], [8.352, 4.636, 13.376], [6.01, 1.85, 9.258], [7.073, 1.446, 6.149], [10.377, 5.223, 7.644], [4.625, 1.343, 8.347], [3.629, 8.592, 6.003], [8.913, 4.958, 9.808], [6.535, 8.962, 5.999], [9.963, 1.967, 6.422], [4.356, 5.309, 8.263], [10.349, 9.892, 12.336], [9.2, 5.596, 5.324], [3.793, 3.535, 10.547], [2.967, 0.298, 10.22], [0.811, 8.676, 11.738], [9.273, 10.121, 8.954], [1.372, 5.433, 5.371], [4.016, 4.548, 5.252], [2.956, 5.472, 7.464], [5.168, 4.098, 7.538], [2.117, 0.875, 7.868], [3.394, 3.614, 12.064], [3.246, 7.139, 5.431], [9.157, 5.873, 8.497], [5.66, 6.004, 15.518], [4.247, 7.448, 23.748], [4.644, 1.945, 15.259], [0.75, 10.262, 23.703], [5.893, 9.513, 19.397], [2.659, 10.049, 18.141], [0.749, 3.642, 22.213], [4.25, 8.894, 22.226], [9.238, 6.664, 18.73], [6.002, 5.057, 21.732], [2.974, 0.7, 19.652], [9.738, 9.463, 17.658], [2.413, 2.509, 18.783], [4.249, 3.641, 22.215], [0.291, 1.536, 16.77], [0.628, 3.893, 20.089], [6.001, 10.307, 21.742], [0.748, 5.008, 23.688], [7.747, 10.261, 23.703], [7.751, 5.008, 23.688], [2.5, 5.056, 21.732], [3.789, 6.14, 19.587], [6.846, 2.077, 16.652], [0.229, 2.3, 18.564], [7.747, 2.204, 23.744], [9.87, 5.183, 13.324], [7.747, 7.448, 23.747], [1.668, 5.566, 18.193], [5.998, 6.304, 23.318], [5.342, 3.778, 15.992], [4.247, 2.202, 23.746], [0.749, 8.895, 22.228], [9.383, 4.941, 19.55], [6.135, 0.46, 15.455], [2.5, 2.527, 21.931], [9.499, 7.781, 21.937], [7.749, 8.895, 22.227], [9.498, 10.308, 21.747], [5.661, 5.494, 19.579], [5.998, 7.781, 21.935], [2.498, 10.308, 21.744], [9.498, 6.302, 23.318], [9.497, 1.06, 23.327], [2.499, 6.303, 23.318], [0.804, 0.795, 19.76], [9.588, 7.595, 17.049], [0.749, 2.204, 23.743], [9.636, 10.03, 19.636], [5.998, 1.056, 23.325], [3.733, 7.433, 16.976], [5.721, 7.798, 16.676], [8.843, 1.362, 19.067], [7.777, 9.235, 20.079], [4.075, 9.066, 20.12], [4.452, 3.764, 20.128], [5.932, 9.77, 17.41], [9.498, 2.529, 21.933], [4.253, 10.26, 23.7], [6.598, 1.318, 13.594], [4.25, 5.007, 23.689], [5.936, 4.341, 17.949], [0.683, 8.719, 20.107], [7.599, 4.15, 20.065], [2.458, 6.046, 16.384], [9.5, 5.056, 21.731], [5.997, 2.528, 21.932], [7.748, 3.643, 22.214], [2.5, 7.782, 21.936], [6.018, 7.374, 18.751], [2.61, 4.428, 19.562], [2.499, 1.058, 23.326], [5.802, 8.976, 14.941], [0.749, 7.448, 23.747], [8.95, 1.995, 15.574], [7.38, 5.988, 13.468], [4.703, 2.286, 13.087], [9.794, 7.394, 14.864], [8.092, 0.703, 12.178], [5.076, 0.952, 19.37], [7.335, 9.182, 12.412], [1.138, 7.799, 16.958], [9.848, 1.553, 13.543], [7.718, 7.63, 16.369], [7.908, 8.455, 14.334], [5.338, 8.651, 11.976], [0.443, 7.307, 12.462], [8.124, 3.761, 14.685], [6.781, 2.381, 18.829], [2.452, 7.88, 19.006], [1.089, 10.24, 14.639], [9.432, 3.769, 17.985], [1.531, 6.05, 14.635], [1.151, 10.036, 16.651]]}, "structure_after_r2SCAN": {"cell_angstrom": [10.5, 10.5, 29.0], "elements": "O Si Si O Si Si O O O O O O O O Si Si O Si O O Si O Si O O O O O O O O O Si Si Si Si O Si O O O O O O O O O Si Si Si O O Si O Si Si Si O O Si O Si O O O O O O O O Si O O O O Hf O Hf Hf O O Hf O O Hf O O O O O O O O O Hf O O O O Hf Hf O Hf Hf Hf O O Hf O Hf O O Hf Hf Hf O Hf O Hf Hf O Hf O O O O O O O O O O O O Hf O O Hf O O Hf Hf O O Y O Lu O Y O O O O O Lu Lu O O Y Y O O O Lu", "tags": "00111101010010011110101010000111100000111001111110000100010111100000100121211221211121122222111212121221122221222221121211111112212111122221121211111111111111111111", "positions_angstrom": [[3.792, 8.636, 7.639], [7.759, 6.128, 5.906], [8.612, 1.14, 8.921], [8.25, 10.418, 15.011], [10.29, 8.838, 8.777], [2.911, -0.019, 11.71], [2.529, 9.743, 5.71], [4.156, 4.932, 9.819], [0.84, 8.974, 7.513], [9.534, 7.417, 8.852], [9.82, 1.981, 8.042], [0.315, 0.647, 6.022], [0.694, 8.799, 10.11], [5.934, 2.507, 5.616], [5.158, 8.145, 8.38], [0.614, 0.483, 13.232], [7.998, 3.744, 11.946], [3.137, 1.306, 8.982], [5.051, 2.417, 10.598], [5.305, 6.587, 7.998], [0.331, 6.327, 13.67], [7.894, 6.068, 7.517], [5.857, 5.761, 13.697], [7.062, 10.428, 5.57], [6.968, 3.265, 9.372], [6.581, 5.103, 5.458], [7.075, 1.338, 7.768], [5.059, 8.904, 5.333], [7.426, 7.683, 5.497], [5.152, 8.399, 9.949], [4.335, 0.078, 12.446], [7.087, 0.777, 9.979], [8.235, 3.574, 10.331], [0.003, 4.905, 6.045], [1.467, 10.311, 6.795], [2.9, 5.617, 5.839], [6.392, 8.9, 7.638], [5.436, 4.038, 5.923], [5.542, 4.158, 13.725], [2.373, 8.969, 12.019], [9.052, 2.116, 10.3], [0.161, 3.307, 5.892], [8.515, 2.015, 5.719], [5.027, 6.782, 12.843], [1.824, 1.045, 12.294], [3.777, 4.34, 16.343], [2.712, 2.77, 9.53], [8.401, 4.582, 13.309], [5.997, 1.848, 9.25], [7.073, 1.446, 6.149], [10.377, 5.223, 7.644], [4.625, 1.343, 8.347], [3.629, 8.592, 6.003], [8.907, 4.948, 9.801], [6.535, 8.962, 5.999], [9.963, 1.967, 6.422], [4.356, 5.309, 8.263], [10.33, 9.759, 12.358], [9.2, 5.596, 5.324], [3.748, 3.527, 10.533], [3.058, 0.191, 10.143], [0.829, 8.599, 11.674], [9.244, 10.11, 8.922], [1.372, 5.433, 5.371], [4.016, 4.548, 5.252], [2.956, 5.472, 7.464], [5.168, 4.098, 7.538], [2.117, 0.875, 7.868], [3.353, 3.585, 12.051], [3.246, 7.139, 5.431], [9.157, 5.873, 8.497], [5.776, 5.948, 15.335], [4.455, 7.375, 23.484], [4.802, 1.918, 15.137], [0.958, 10.19, 23.44], [6.087, 9.41, 19.143], [2.858, 9.945, 17.89], [0.957, 3.57, 21.95], [4.458, 8.821, 21.962], [9.395, 6.561, 18.503], [6.209, 4.985, 21.468], [3.174, 0.593, 19.394], [9.89, 9.368, 17.417], [2.623, 2.406, 18.533], [4.456, 3.569, 21.952], [0.478, 1.433, 16.555], [0.857, 3.822, 19.83], [6.209, 10.235, 21.478], [0.956, 4.935, 23.425], [7.955, 10.189, 23.439], [7.959, 4.936, 23.425], [2.707, 4.984, 21.469], [4.007, 6.051, 19.337], [6.995, 2.003, 16.485], [0.461, 2.218, 18.324], [7.954, 2.131, 23.48], [9.952, 5.032, 13.247], [7.954, 7.376, 23.483], [1.853, 5.514, 17.968], [6.206, 6.231, 23.055], [5.576, 3.721, 15.806], [4.455, 2.129, 23.483], [0.957, 8.823, 21.965], [9.598, 4.835, 19.274], [6.27, 0.409, 15.254], [2.708, 2.455, 21.667], [9.707, 7.708, 21.673], [7.957, 8.822, 21.964], [9.706, 10.235, 21.483], [5.887, 5.441, 19.333], [6.206, 7.708, 21.672], [2.706, 10.236, 21.48], [9.706, 6.23, 23.055], [9.705, 0.988, 23.064], [2.706, 6.231, 23.055], [0.999, 0.706, 19.518], [9.742, 7.495, 16.823], [0.957, 2.132, 23.479], [9.819, 9.971, 19.374], [6.206, 0.984, 23.062], [3.898, 7.365, 16.758], [5.882, 7.751, 16.422], [9.041, 1.308, 18.823], [7.977, 9.163, 19.828], [4.266, 8.985, 19.87], [4.692, 3.678, 19.858], [6.093, 9.71, 17.174], [9.706, 2.456, 21.669], [4.461, 10.187, 23.436], [6.656, 1.262, 13.41], [4.458, 4.935, 23.425], [6.207, 4.299, 17.729], [0.88, 8.651, 19.85], [7.827, 4.055, 19.824], [2.649, 5.964, 16.158], [9.708, 4.984, 21.467], [6.205, 2.456, 21.668], [7.956, 3.57, 21.95], [2.707, 7.71, 21.672], [6.194, 7.328, 18.504], [2.846, 4.336, 19.262], [2.707, 0.986, 23.062], [5.957, 8.912, 14.692], [0.957, 7.376, 23.484], [9.084, 1.985, 15.483], [7.48, 5.97, 13.324], [4.743, 2.256, 12.956], [9.959, 7.287, 14.679], [8.17, 0.66, 12.055], [5.25, 0.86, 19.135], [7.438, 9.129, 12.251], [1.298, 7.693, 16.722], [9.923, 1.537, 13.45], [7.875, 7.559, 16.142], [8.118, 8.434, 14.117], [5.404, 8.652, 11.964], [0.502, 7.16, 12.28], [8.119, 3.763, 14.658], [6.926, 2.305, 18.644], [2.643, 7.78, 18.755], [1.274, 10.222, 14.455], [9.675, 3.688, 17.693], [1.674, 5.893, 14.429], [1.312, 9.923, 16.444]]}, "run_times": ["melt and quench of 2 cells with the learned potential PET-MAD, 64 runs (164 atoms): 2,047 to 5,212 s each on 4 vCPUs (AMD EPYC, Intel Xeon).", "r²SCAN relaxation, 128 runs (164 atoms): 135 to 1,045 s each on 16 vCPUs (AMD EPYC, Intel Xeon).", "HSE06 single point, 4 runs (164 atoms): 810 to 1,024 s each on 16 vCPUs (Intel Xeon)."]}